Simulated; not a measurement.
{"formula": "Tl2NiPtO6", "space_group": "C2/m", "property": "orbital make-up of the electronic states", "method": {"name": "r²SCAN+U (U = 2.4 eV on Ni), with Löwdin's projections of the states", "program": "our DFT code", "known_error": "In our tests on eleven compounds of Cr to Ni, VASP's U, which acts on other orbitals than our DFT code's, gave the d states 1 to 9 points more of the valence edge, in one made the lowest empty state another band's, and moved the d states' centre up by up to 0.4 eV and the anion's p down by up to 0.6 in the five where those were compared, while another choice of orbitals often changes a share by 10 to 60% of itself."}, "notes": ["Our DFT code projects the states on free atoms' orbitals, made orthogonal by Löwdin's method, and our own script averages over energy, so counts and shares are approximate.", "A shell's centre is the mean energy of the middle 80% of its filled states, over all its element's atoms, and its marks are the means around their 10% and 90% points. Its count includes its share of the bonds, so a formally empty shell has one too.", "What a shell has below the lowest energy that is counted, as in the 2s bands of N, O and F, is left out, so its count can be short.", "Energies are from the Fermi level, and states are counted down to −12 eV, or −17 for Tl 6s. A shell may have gaps between its marks, so its centre is a mean and needn't be a level. Weight in a distant band can pull a mark far out, and the centre too.", "The U lowers the filled states of the shell that it acts on and raises the empty ones, so these figures depend on its size.", "Densities of states are of both spins, and are converged to about 5%, except beside narrow peaks and in dips. Those at the Fermi level are averaged over about 0.1 eV, so beside a steep edge they take in its tail.", "The rest of the states lies in shells that aren't named, such as most elements' outer s, or in no orbital, as between the atoms. Most metals' empty p shells aren't projected on, so their neighbours' counts and shares take in part of that weight.", "These states are calculated without spin–orbit coupling, which would split Pt 5d and Tl 6p.", "The remaining notes are on the crystal's structure and ground state.", "r²SCAN+U can choose the wrong magnetic order, or give one to a crystal that really has none."], "caution": "The crystal's structure or ground state is in some doubt; see the notes after the results.", "structure": {"cell": {"a": 9.549, "b": 5.468, "c": 5.386, "beta": 122.9}, "sites": [["Tl", "4i", 0.2537, 0, 0.7771], ["Ni", "2a", 0, 0, 0], ["Pt", "2d", 0, 0.5, 0.5], ["O", "4i", 0.2592, 0, 0.3858], ["O", "8j", 0.0733, 0.2527, 0.8197]], "relaxed_in": "r²SCAN+U (U = 2.4 eV on Ni)", "starting_structure": "a calculated one from the Alexandria database"}, "values": {"filled_shells": {"Tl 6s": {"electrons_per_atom": 0.9, "centre_eV": -5.77, "lower_mark_eV": -7.5, "upper_mark_eV": -2.2}, "Tl 6p": {"electrons_per_atom": 0.7, "centre_eV": -4.04, "lower_mark_eV": -6.9, "upper_mark_eV": -1.2}, "Ni 3d": {"electrons_per_atom": 8.2, "centre_eV": -3.45, "lower_mark_eV": -6.0, "upper_mark_eV": -1.7}, "Pt 5d": {"electrons_per_atom": 7.6, "centre_eV": -3.97, "lower_mark_eV": -7.0, "upper_mark_eV": -0.7}, "O 2p": {"electrons_per_atom": 4.9, "centre_eV": -3.61, "lower_mark_eV": -6.9, "upper_mark_eV": -1.2}}, "states_at_the_fermi_level_per_eV_per_atom": 0.016, "mean_states_per_eV_per_atom_in_ranges_from_the_fermi_level": {"−1.5 to 0 eV": 0.48, "−0.3 to 0 eV": 0.11, "0 to 0.3 eV": 0.007, "0 to 1.5 eV": 0.037}, "shares_at_the_fermi_level_percent": {"O 2p": 59, "Pt 5d": 29, "Ni 3d": 5, "Tl 6s": 3, "Tl 6p": 1, "the rest": 4}, "states_at_the_fermi_level_per_eV_per_atom_of_its_element": {"Tl 6s": 0.002, "Tl 6p": 0.001, "Ni 3d": 0.007, "Pt 5d": 0.045, "O 2p": 0.015}}, "ground_state": {"method": "r²SCAN+U", "program": "our DFT code", "energy_above_hull_meV_per_atom": 88, "magnetic_order": "antiferromagnetic"}, "notes_on_the_results": {"notes": ["Within 1.5 eV of the Fermi level the density of states, per eV and atom and averaged over about 0.1 eV, is highest (0.86) at the lower end of that range. Within 1.5 eV of the Fermi level it is lowest (0.007) at +0.15 eV.", "The remaining notes are on the crystal's structure and ground state.", "The electrons with a U may settle in several states, and this is the lowest that a search found in this cell.", "The crystal comes out as a metal with its U, which suits insulators: a U favours moments, and an order of charges or orbitals that would open a gap can be missed."]}, "run_times": {"this_property": ["Our DFT code, r²SCAN+U single point with density of states (20 atoms, 8×8×8 k-mesh, 14×14×14 k-mesh for the density of states, spin-polarised): 2.9 min on 16 vCPUs (AMD EPYC)."]}}